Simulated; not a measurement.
{"series": "A metal's adatom takes a ligand from the terrace and desorbs (the metal and its face: Ir on Ir(111); the element that it takes: Cl; the atoms of that element that it already has: 2; its other ligands, which are O atoms: 0)", "what_changes": "the atoms of that element on the cell's terrace", "about": "These values are gathered from the members' own records, and the series may have further members that aren't given here. A pair of members is compared in the methods that have both. The methods disagree on it if two put it in opposite orders, each by more than any stated margin, and it's otherwise too close to tell if one is within that margin. Signs are counted likewise. A percentage is null where the mean size is within the margin. Agreement between methods doesn't show that they're right.", "quantities": [{"quantity": "the barrier to the ligand's uptake, from the lowest earlier minimum, in eV", "methods_and_checks": ["Plane-wave PAW DFT on slabs in the DFT code, with no zero-point terms. A learned potential proposed the structures, r²SCAN+rVV10 converged them, and any other method is a single point on those. This sort of step hasn't been checked against measurements. In a related check of 14 measured bonds of H, O, Cl and I atoms to metals, r²SCAN+rVV10 overbound by a mean 12% (28% in the four with a halogen), where RPBE erred by 5%. RPBE has no dispersion term, so can put a state that dispersion binds, as it does a large adsorbed molecule, far too high. The methods' agreement is therefore also counted without it. Each member's path starts from just one arrangement. So a difference of several tenths of an eV, or as much as a barrier itself, may only reflect the side from which the ligand comes, or a missed path."], "members": [{"member": "1", "note": "Another ligand's bond also changes on the way, so the path isn't that of this uptake alone."}, {"member": "4", "note": "Its own record lists a doubt. Its path ends 0.16 eV above the lowest adsorbed product found.", "r²SCAN+rVV10": 0.15, "rev-vdW-DF2": 0.09, "RPBE": 0.1}, {"member": "6", "note": "Its own record lists a doubt. Its saddle is very loose, or another motion's. At the barrier's saddle another adsorbed Cl moves most. The new bond forms over another saddle than the barrier's, which r²SCAN+rVV10 puts at +0.17 eV from the surface before the step.", "r²SCAN+rVV10": 0.25, "rev-vdW-DF2": 0.21, "RPBE": 0.18}], "agreement": {"margin": 0.03, "all methods but RPBE": {"on_each_member's_sign": {"agree": 2, "disagree": 0}, "on_each_pair's_order": {"agree": 1, "disagree": 0}}, "all methods": {"on_each_member's_sign": {"agree": 2, "disagree": 0}, "on_each_pair's_order": {"agree": 1, "disagree": 0}}, "rev-vdW-DF2 against r²SCAN+rVV10": {"on_each_member's_sign": {"agree": 2, "disagree": 0}, "on_each_pair's_order": {"agree": 1, "disagree": 0}, "mean_difference": -0.05, "mean_absolute_difference_as_percent_of_the_mean_size": 25.0, "mean_absolute_difference_in_changes_between_members_as_percent_of_their_mean_size": 20.0}, "RPBE against r²SCAN+rVV10": {"on_each_member's_sign": {"agree": 2, "disagree": 0}, "on_each_pair's_order": {"agree": 1, "disagree": 0}, "mean_difference": -0.06, "mean_absolute_difference_as_percent_of_the_mean_size": 30.0, "mean_absolute_difference_in_changes_between_members_as_percent_of_their_mean_size": 20.0}}}, {"quantity": "the reaction energy of the ligand's uptake, to the lowest adsorbed product found, in eV", "methods_and_checks": ["Plane-wave PAW DFT on slabs in the DFT code, with no zero-point terms. A learned potential proposed the structures, r²SCAN+rVV10 converged them, and any other method is a single point on those. This sort of step hasn't been checked against measurements. In a related check of 14 measured bonds of H, O, Cl and I atoms to metals, r²SCAN+rVV10 overbound by a mean 12% (28% in the four with a halogen), where RPBE erred by 5%. RPBE has no dispersion term, so can put a state that dispersion binds, as it does a large adsorbed molecule, far too high. The methods' agreement is therefore also counted without it."], "members": [{"member": "1", "note": "Its own record lists a doubt.", "r²SCAN+rVV10": 0.04, "rev-vdW-DF2": -0.03, "RPBE": -0.14}, {"member": "4", "note": "Its own record lists a doubt.", "r²SCAN+rVV10": -0.15, "rev-vdW-DF2": -0.1, "RPBE": -0.23}, {"member": "6", "note": "Its own record lists a doubt.", "r²SCAN+rVV10": -0.32, "rev-vdW-DF2": -0.33, "RPBE": -0.4}], "agreement": {"margin": 0.03, "all methods but RPBE": {"on_each_member's_sign": {"agree": 2, "disagree": 0, "too_close_to_tell": 1}, "on_each_pair's_order": {"agree": 3, "disagree": 0}}, "all methods": {"on_each_member's_sign": {"agree": 2, "disagree": 1}, "on_each_pair's_order": {"agree": 3, "disagree": 0}}, "rev-vdW-DF2 against r²SCAN+rVV10": {"on_each_member's_sign": {"agree": 2, "disagree": 0, "too_close_to_tell": 1}, "on_each_pair's_order": {"agree": 3, "disagree": 0}, "mean_difference": -0.01, "mean_absolute_difference_as_percent_of_the_mean_size": 25.5, "mean_absolute_difference_in_changes_between_members_as_percent_of_their_mean_size": 33.3}, "RPBE against r²SCAN+rVV10": {"on_each_member's_sign": {"agree": 2, "disagree": 1}, "on_each_pair's_order": {"agree": 3, "disagree": 0}, "mean_difference": -0.113, "mean_absolute_difference_as_percent_of_the_mean_size": 66.7, "mean_absolute_difference_in_changes_between_members_as_percent_of_their_mean_size": 27.8}}}, {"quantity": "the desorption energy of the lowest adsorbed product found, in eV", "methods_and_checks": ["Plane-wave PAW DFT on slabs in the DFT code, with no zero-point terms. A learned potential proposed the structures, r²SCAN+rVV10 converged them, and any other method is a single point on those. This sort of step hasn't been checked against measurements. In a related check of 14 measured bonds of H, O, Cl and I atoms to metals, r²SCAN+rVV10 overbound by a mean 12% (28% in the four with a halogen), where RPBE erred by 5%. RPBE has no dispersion term, so can put a state that dispersion binds, as it does a large adsorbed molecule, far too high. The methods' agreement is therefore also counted without it."], "members": [{"member": "1", "note": "Its own record lists a doubt.", "r²SCAN+rVV10": 4.71, "rev-vdW-DF2": 4.4, "RPBE": 2.8}, {"member": "4", "note": "Its own record lists a doubt.", "r²SCAN+rVV10": 4.68, "rev-vdW-DF2": 4.37, "RPBE": 2.63}, {"member": "6", "note": "Its own record lists a doubt.", "r²SCAN+rVV10": 4.61, "rev-vdW-DF2": 4.35, "RPBE": 2.46}], "agreement": {"margin": 0.03, "all methods but RPBE": {"on_each_member's_sign": {"agree": 3, "disagree": 0}, "on_each_pair's_order": {"agree": 1, "disagree": 0, "too_close_to_tell": 2}}, "all methods": {"on_each_member's_sign": {"agree": 3, "disagree": 0}, "on_each_pair's_order": {"agree": 1, "disagree": 0, "too_close_to_tell": 2}}, "rev-vdW-DF2 against r²SCAN+rVV10": {"on_each_member's_sign": {"agree": 3, "disagree": 0}, "on_each_pair's_order": {"agree": 1, "disagree": 0, "too_close_to_tell": 2}, "mean_difference": -0.293, "mean_absolute_difference_as_percent_of_the_mean_size": 6.3, "mean_absolute_difference_in_changes_between_members_as_percent_of_their_mean_size": 50.0}, "RPBE against r²SCAN+rVV10": {"on_each_member's_sign": {"agree": 3, "disagree": 0}, "on_each_pair's_order": {"agree": 2, "disagree": 0, "too_close_to_tell": 1}, "mean_difference": -2.04, "mean_absolute_difference_as_percent_of_the_mean_size": 43.6, "mean_absolute_difference_in_changes_between_members_as_percent_of_their_mean_size": 240.0}}}, {"quantity": "the reaction energy, to the product in the gas, in eV", "methods_and_checks": ["Plane-wave PAW DFT on slabs in the DFT code, with no zero-point terms. A learned potential proposed the structures, r²SCAN+rVV10 converged them, and any other method is a single point on those. This sort of step hasn't been checked against measurements. In a related check of 14 measured bonds of H, O, Cl and I atoms to metals, r²SCAN+rVV10 overbound by a mean 12% (28% in the four with a halogen), where RPBE erred by 5%. RPBE has no dispersion term, so can put a state that dispersion binds, as it does a large adsorbed molecule, far too high. The methods' agreement is therefore also counted without it."], "members": [{"member": "1", "note": "Its own record lists a doubt.", "r²SCAN+rVV10": 4.76, "rev-vdW-DF2": 4.37, "RPBE": 2.66}, {"member": "4", "note": "Its own record lists a doubt.", "r²SCAN+rVV10": 4.54, "rev-vdW-DF2": 4.26, "RPBE": 2.41}, {"member": "6", "note": "Its own record lists a doubt.", "r²SCAN+rVV10": 4.29, "rev-vdW-DF2": 4.02, "RPBE": 2.06}], "agreement": {"margin": 0.03, "all methods but RPBE": {"on_each_member's_sign": {"agree": 3, "disagree": 0}, "on_each_pair's_order": {"agree": 3, "disagree": 0}}, "all methods": {"on_each_member's_sign": {"agree": 3, "disagree": 0}, "on_each_pair's_order": {"agree": 3, "disagree": 0}}, "rev-vdW-DF2 against r²SCAN+rVV10": {"on_each_member's_sign": {"agree": 3, "disagree": 0}, "on_each_pair's_order": {"agree": 3, "disagree": 0}, "mean_difference": -0.313, "mean_absolute_difference_as_percent_of_the_mean_size": 6.9, "mean_absolute_difference_in_changes_between_members_as_percent_of_their_mean_size": 25.5}, "RPBE against r²SCAN+rVV10": {"on_each_member's_sign": {"agree": 3, "disagree": 0}, "on_each_pair's_order": {"agree": 3, "disagree": 0}, "mean_difference": -2.15, "mean_absolute_difference_as_percent_of_the_mean_size": 47.5, "mean_absolute_difference_in_changes_between_members_as_percent_of_their_mean_size": 27.7}}}]}